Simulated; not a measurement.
{"formula": "WMnAl2", "space_group": "P4mm", "property": "plasma frequency and Fermi velocity", "method": {"name": "r²SCAN", "program": "The DFT code and BoltzTraP2 26.3.1", "known_error": "In our tests on 28 metals, its plasma frequencies missed the measured ones by 13% in the median and were mostly too high, most of all in the magnets Fe and FeSn, at 1.7 and 2.6 times the measured."}, "notes": ["BoltzTraP2 interpolated the bands from 354 irreducible k-points. The sums over the Fermi surface are at 300 K, without spin–orbit coupling. The plasma frequency is Drude's, unscreened. All electrons are taken to have one mean free path λ, which isn't calculated. Correlations that make electrons heavier are left out."], "structure": {"cell": {"a": 3.014, "c": 5.985}, "sites": [["W", "1a", 0, 0, 0], ["Mn", "1b", 0.5, 0.5, 0.2394], ["Al", "1a", 0, 0, 0.4595], ["Al", "1b", 0.5, 0.5, 0.7324]], "relaxed_in": "r²SCAN", "starting_structure": "a calculated one from the Alexandria database"}, "values": {"plasma_frequency_eV": 3.04, "rms_fermi_velocity_1e5_m_per_s": 4.42, "resistivity_times_mean_free_path_1e-16_ohm_m2": 23.9, "lowest_plasma_frequency_eV": 1.71, "highest_plasma_frequency_eV": 3.52, "resistivity_times_mean_free_path_along_best_axis_1e-16_ohm_m2": 18.0, "resistivity_times_mean_free_path_along_worst_axis_1e-16_ohm_m2": 69.1}, "ground_state": {"method": "r²SCAN", "program": "dft", "energy_above_hull_meV_per_atom": 142, "magnetic_order": "none"}, "notes_on_the_results": {"notes": ["The plasma frequency is 3.52 eV in the ab plane and 1.71 along c, with a root mean square of 3.04. On their own k-mesh, these sums have 0.25 states per eV and atom at the Fermi level.", "The resistivity times λ is 18.0 × 10⁻¹⁶ Ω m² in the ab plane and 69.1 along c, with a harmonic mean of 23.9."]}, "run_times": {"this_property": ["r²SCAN single point with band energies, 3 runs (4 atoms, 810 k-points): from 10 s (bands at 135 k-points) to 11 s (bands at 320 k-points) on 4 vCPUs (AMD EPYC), summing to 31 s.", "BoltzTraP2, band interpolation and Boltzmann transport, 2 runs (4 atoms, 2 bands): 2 s (135 irreducible k-points) and 3 s (354 irreducible k-points) on 4 vCPUs (Intel Xeon).", "Together these used 2.4 vCPU-minutes."]}}